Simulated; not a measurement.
{"formula": "C2HO2Br3", "space_group": "C2/c", "property": "refractive index and optical absorption", "method": {"name": "r²SCAN+rVV10 by independent particles, moved to HSE06's gap, without excitons, local fields, phonons or spin–orbit coupling", "program": "dft", "known_error": "In our tests on three crystals of molecules or rare-gas atoms the refractive index was 6 to 9% too high, partly because their relaxed cells are denser than the measured ones."}, "notes": ["Local fields, which are strong in a molecule or a molecular ion, would lower the index most along its bonds, and can halve the birefringence, though they hardly changed a carbonate's.", "The onsets rest on HSE06's gap, which is too narrow in such crystals, and leave out excitons, which lower a real edge and so take back much of that error, or reverse it. In our two tests, that gap lay 0.3 and 0.4 eV above the measured edge of absorption.", "Coordinates of k are in the reciprocal axes of the conventional cell.", "The remaining notes are on the crystal's structure and ground state.", "In a crystal of molecules, the gap in r²SCAN+rVV10 was typically 35 to 45% narrower than by G₀W₀ in our tests."], "caution": "Some of these results are doubtful; see the notes after them.", "values": {"refractive_index_at_long_wavelengths": 1.79, "electronic_permittivity": 3.21, "refractive_index_at_589_nm": 1.83, "refractive_index_at_589_nm_by_polarisation": {"along b": 1.79, "at 5° from c": 1.79, "nearly perpendicular to the bc plane": 1.91}, "birefringence_at_long_wavelengths": 0.112, "birefringence_at_589_nm": 0.121, "abbe_number": 32, "onset_of_direct_absorption_at_1_per_μm_eV": 4.86, "onset_above_band_gap_eV": 0.07, "onset_of_direct_absorption_at_10_per_μm_eV": 5.11, "direct_absorption_at_589_nm_per_μm": 0, "efficiency_of_an_ideal_solar_cell_0.5_μm_thick_by_direct_absorption_percent": 0.0}, "structure": {"cell": {"a": 11.149, "b": 5.73, "c": 19.329, "beta": 103.24}, "sites": [["C", "8f", 0.0603, 0.2393, 0.0653], ["C", "8f", 0.1059, 0.4194, 0.1243], ["H", "8f", 0.1122, -0.0053, 0.0138], ["O", "8f", 0.0498, 0.2116, 0.4596], ["O", "8f", 0.1488, 0.1214, 0.0483], ["Br", "8f", 0.0232, 0.359, 0.8713], ["Br", "8f", 0.1482, 0.2366, 0.2117], ["Br", "8f", 0.2505, 0.418, 0.6089]], "relaxed_in": "r²SCAN+rVV10", "starting_structure": "a measured one from the Crystallography Open Database"}, "ground_state": {"method": "r²SCAN+rVV10", "program": "dft", "energy_above_hull_meV_per_atom": 170, "magnetic_order": "none"}, "notes_on_the_results": {"notes": ["Every transition is moved up by 1.04 eV, which makes the least direct gap 4.83 eV, as in HSE06. The band gap in HSE06 is 4.79 eV, and without phonons nothing is absorbed between the two.", "The transition across r²SCAN+rVV10's least direct gap, at a point near k = (1, 0.08, 0), is weak: its Kane energy 2|p|²/m is 0.03 eV, as a mean over polarisations. The first transition at that point whose mean Kane energy is 1 eV or more lies 1.82 eV higher.", "Some polarisation reaches 1 per μm at 4.84 eV, and at 5.05 eV all of them do, a spread of 0.21 eV. The first polarisation lies at 42° from a and the last at 8° from c, 69° apart.", "Up to 12 eV, the mean ε₂, smoothed by 0.1 eV, has 5 peaks, of which the lowest in energy and the most prominent are 2.4 at 5.7 eV, 2.7 at 6.7 eV, 4.5 at 9.7 eV and 5.1 at 11.1 eV.", "Spin–orbit coupling, which is left out, narrows the band gap by 0.07 eV, and may move the onsets by as much."]}, "run_times": {"this_property": ["HSE06 single point with band energies (32 atoms, 12 k-points, bands at 8 k-points): 32 s on 16 vCPUs (AMD EPYC).", "r²SCAN+rVV10 single point with independent-particle optics (32 atoms, 36 k-points, 18-point k-mesh for the optics, 201 bands, k·p interpolation between the k-points): 27 s on 16 vCPUs (AMD EPYC).", "r²SCAN+rVV10 single point with independent-particle optics (32 atoms, 36 k-points, 1 k-point for the optics, 63 empty bands): 29 s on 16 vCPUs (AMD EPYC).", "Together these used 23 vCPU-minutes."]}}